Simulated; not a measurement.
{"formula": "Ca2NiRhSn2", "space_group": "Pmc2_1", "property": "Bader charges", "method": {"name": "r²SCAN, with Bader's analysis of the density", "program": "our DFT code", "known_error": "In our tests on over 100 crystals, our DFT code's and VASP's mean charges of an element differed by 0.01 e in the median, and by about 0.3 e at most, in perchlorates, where our DFT code's match a calculation with all the electrons."}, "notes": ["Sites are numbered by element in the order of the structure's list, and are given only where an element's atoms differ by 0.05 e or more.", "A Bader charge is not an oxidation state: in a salt it's usually smaller, and in an alloy it also counts how the atoms share the space.", "Our own script averages the atoms' charges, and gives any maximum of the density on a bond between two like atoms of a non-metal or metalloid to those atoms.", "Electrons between the atoms, as in an electride, count as an atom's unless the density has a maximum there.", "The values leave out spin–orbit coupling."], "structure": {"cell": {"a": 4.545, "b": 7.647, "c": 7.369}, "sites": [["Ca", "2a", 0, 0.0618, 0], ["Ca", "2b", 0.5, 0.4326, 0.0378], ["Ni", "2a", 0, 0.3491, 0.702], ["Rh", "2b", 0.5, 0.1515, 0.3194], ["Sn", "2a", 0, 0.339, 0.3439], ["Sn", "2b", 0.5, 0.1766, 0.6894]], "relaxed_in": "r²SCAN", "starting_structure": "a calculated one, made by putting other elements into a structure from the Materials Project or the Crystallography Open Database and relaxing it with the learned potential PET-OMat"}, "values": {"mean_charges_e": {"Ca": 1.36, "Ni": -0.78, "Rh": -1.26, "Sn": -0.34}, "charges_of_unlike_sites_e": {"Sn1": -0.3, "Sn2": -0.37}, "mean_basin_volumes_Å3": {"Ca": 14.0, "Ni": 20.4, "Rh": 26.2, "Sn": 26.7}}, "ground_state": {"method": "r²SCAN", "program": "our DFT code", "energy_above_hull_meV_per_atom": 13, "magnetic_order": "none"}, "run_times": {"this_property": ["Our DFT code, r²SCAN single point with Bader charges (12 atoms, 350 k-points): 24 s on 16 vCPUs (AMD EPYC)."]}}